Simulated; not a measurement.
{"formula": "FeRh2S4", "space_group": "Fd-3m", "property": "relaxed structure and formation energy", "method": {"name": "r²SCAN", "program": "dft", "known_error": "On compounds other than oxides and halides in our tests, it missed measured formation enthalpies by 0.06 eV per atom and volumes by 1.6% on average. Its competing phases and elements may have used any of our builds. Put on one zero, their energies agreed within 0.13 meV per atom in nine of ten, but about one magnetic run in fifty ended in another state."}, "notes": ["The hull is built from a list of measured and predicted phases of these elements, in the same method. Most of those were relaxed by a learned potential and then loosely by DFT, which in a few left the potential's cell as it was.", "In our tests the cohesive energies of 22 transition metals missed by 0.4 eV per atom on average, and a compound carries its elements' errors in proportion.", "r²SCAN's large moments can open a gap in a chalcogenide or pnictide of Fe, Co or Ni that is really a metal, as FeSe is, though a real gap may also be over twice as wide.", "r²SCAN can choose the wrong magnetic order, or give one to a crystal that really has none."], "caution": "Some of these results are doubtful; see the notes after them.", "structure": {"origin_choice": 2, "cell": {"a": 9.891}, "sites": [["Fe", "8a", 0.125, 0.125, 0.125], ["Rh", "16d", 0.5, 0.5, 0.5], ["S", "32e", 0.2602, 0.2602, 0.2602]], "relaxed_in": "r²SCAN", "before_relaxation": {"source": "a calculated one from the Materials Project", "space_group": "Fd-3m", "origin_choice": 2, "cell": {"a": 9.914}, "sites": [["Fe", "8a", 0.125, 0.125, 0.125], ["Rh", "16d", 0.5, 0.5, 0.5], ["S", "32e", 0.259, 0.259, 0.259]]}}, "values": {"formation_energy_eV_per_atom": -0.604, "energy_above_hull_meV_per_atom": 0, "cohesive_energy_eV_per_atom": 4.51, "band_gap_eV": 0.27, "gap_is_direct": false, "least_direct_gap_eV": 0.36, "density_g_per_cm3": 5.35, "volume_Å3_per_atom": 17.28, "magnetic_order": "antiferromagnetic", "kind_of_order_is_decided_in_this_method": false, "net_moment_μB_per_formula_unit": 0.0, "dimensions_of_bonding": 3, "is_polar": false, "nearest_neighbours_Å": {"Fe–S": 2.32, "Rh–S": 2.38}, "neighbours": {"Fe": "4 S at 2.32 Å [FeS₄ tetrahedron]", "Rh": "6 S at 2.38 Å [RhS₆ octahedron, angles 85 to 95°]", "S": "1 Fe at 2.32 Å and 3 Rh at 2.38 Å"}, "shortest_distances_of_other_pairs_Å": {"Rh–Rh": 3.5}, "lowest_mixture_of_other_formulas": [{"formula": "Rh2S3", "space_group": "Pbcn", "share_of_atoms": 0.714, "formation_energy_eV_per_atom": -0.626, "structure_is_from": "the Materials Project"}, {"formula": "FeS", "space_group": "P4/nmm", "share_of_atoms": 0.286, "formation_energy_eV_per_atom": -0.55, "structure_is_from": "the Materials Project"}], "energy_above_that_mixture_meV_per_atom": 0}, "notes_on_the_results": {"notes": ["A learned potential took the relaxation's first steps, and DFT finished it. Its relaxation looked for no distortion of lower symmetry, except any that an order of spins or orbitals brings. A separate calculation of its harmonic phonons, in the same method, gave an imaginary mode. That may mean that the crystal would distort at 0 K, but in a metal or a magnet it can also be only an error of that calculation. These values are for the structure as given.", "Through its 4 S, Fe shares corners with 12 Rh. Through its 6 S, Rh shares edges with 6 Rh, and corners with 6 Fe.", "The formation energy is relative to ferromagnetic bcc Fe, fcc Rh and orthorhombic S₈.", "Learned potentials relaxed some other structures of this formula and put them higher, and DFT didn't calculate them, so one may still be lower. The nearest is in space group C2/m, and is estimated to lie about 50 meV per atom higher.", "The relaxed crystal is itself among the listed phases, one from the Materials Project, and the Materials Project or the COD lists a sample in its space group.", "The magnetic order is undecided, since the states that were compared may fill their orbitals differently.", "A distortion to a lower symmetry strains the crystal by up to 0.4% and shifts atoms by up to 0.01 Å, which is averaged out in the structure that is given.", "The band gap is indirect, from L to a point near k = (1, 0.08, 0). The least direct gap lies at a point near k = (1, 0.08, 0). Here k is in the reciprocal axes of the conventional cell."]}, "run_times": {"relaxation_and_ground_state": ["r²SCAN single point, 14 runs (14 atoms): from 9 s (4×4×4 k-mesh, spin-polarised) to 36 s (192 k-points, spin-polarised) on 4 vCPUs (AMD EPYC), summing to 4.3 min.", "r²SCAN single point, 4 runs (28 atoms, spin-polarised, light settings): from 28 s (108 k-points) to 37 s (96 k-points) on 16 vCPUs (AMD EPYC), summing to 2.0 min.", "r²SCAN relaxation, 9 runs (spin-polarised): from 13 s (14 atoms, 75 k-points, 5 steps) to 47 s (28 atoms, 96 k-points, 5 steps) on 16 vCPUs (AMD EPYC), summing to 3.3 min.", "r²SCAN single point, 4 runs (14 atoms, spin-polarised, light settings): from 13 s to 30 s (both of those: 5×5×5 k-mesh) on 4 vCPUs (AMD EPYC), summing to 95 s.", "r²SCAN single point, 2 runs (28 atoms, 108 k-points, spin-polarised, light settings): 23 to 40 s each on 16 vCPUs (AMD EPYC).", "r²SCAN single point with band energies, 3 runs (14 atoms, 192 k-points, spin-polarised): from 14 s (bands at 12 k-points) to 25 s (bands at 60 k-points) on 16 vCPUs (AMD EPYC), summing to 57 s.", "Together these used 2.3 vCPU-hours."]}}